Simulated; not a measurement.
{"formula": "Cd3BeS4", "space_group": "P-43m", "property": "dielectric response", "method": {"name": "r²SCAN perturbation theory, at 0 K", "program": "dft", "known_error": "In our tests against measurements, in r²SCAN, electronic permittivities of main-group and closed-shell compounds were typically 4% too high (65 crystals), and static ones under 20 were 4% off (85, mostly measured at room temperature)."}, "notes": ["The indices and the reflectance, at normal incidence, hold well below the gap and above the vibrations, and the polarisability is by Clausius and Mossotti's relation.", "Tensors have x along a and y in the plane of a and b, and a Born tensor is that of the atom at its site's listed position, with a row for each direction of the field.", "The listed frequencies are harmonic, at Γ and transverse, with each degenerate set given once. Stability away from Γ wasn't calculated.", "The static permittivity is for a cell that keeps its shape, so it leaves out any part from a piezoelectric strain.", "The remaining notes are on the crystal's structure and ground state.", "The gap in r²SCAN is typically 20 to 30% too narrow, by our tests."], "caution": "Some of these results are doubtful; see the notes after them.", "values": {"static_permittivity": 9.0, "electronic_permittivity": 5.42, "ionic_permittivity": 3.58, "refractive_index": 2.33, "principal_refractive_indices": [2.329, 2.329, 2.329], "birefringence": 0.0, "reflectance_below_the_gap": 0.159, "electronic_polarisability_Å3_per_formula_unit": 25.2, "static_permittivity_tensor": [[9.0, 0, 0], [0, 9.0, 0], [0, 0, 9.0]], "electronic_permittivity_tensor": [[5.42, 0, 0], [0, 5.42, 0], [0, 0, 5.42]], "born_charges_e": [{"site": "Cd", "mean": 2.16, "tensor": [[1.83, 0, 0], [0, 2.33, 0], [0, 0, 2.33]]}, {"site": "Be", "mean": 1.86}, {"site": "S", "mean": -2.09, "tensor": [[-2.09, -0.14, -0.14], [-0.14, -2.09, -0.14], [-0.14, -0.14, -2.09]]}], "infrared_active_frequencies_cm-1": [88, 213, 267, 454], "permittivity_that_each_adds": [0.23, 2.32, 0.19, 0.84], "other_optical_frequencies_cm-1": [57, 284, 303, 312], "highest_polar_longitudinal_frequency_cm-1": 492}, "structure": {"cell": {"a": 5.616}, "sites": [["Cd", "3c", 0, 0.5, 0.5], ["Be", "1a", 0, 0, 0], ["S", "4e", 0.2216, 0.2216, 0.2216]], "relaxed_in": "r²SCAN", "starting_structure": "a calculated one from the Alexandria database"}, "ground_state": {"method": "r²SCAN", "program": "dft", "energy_above_hull_meV_per_atom": 51, "magnetic_order": "none"}, "notes_on_the_results": {"notes": ["The k-mesh may be coarse for the vibrations. It wasn't refined further, since a small error in their forces would change the static permittivity by under 4%.", "Of the 3.58 that the ions add to the mean permittivity, 2.32 comes from the vibration at 213 cm⁻¹ (kinetic energy 58% S and 38% Cd) and 0.84 from that at 454 cm⁻¹ (89% Be). The lowest vibration that adds 0.1 or more is at 88 cm⁻¹ (83% Cd and 14% S), and adds 0.23. The polar vibrations' mean frequency, weighted by what each adds and taken over inverse squares, is 203 cm⁻¹.", "The lowest optical vibration's kinetic energy is 86% Cd and 14% S, and the highest one's 89% Be."]}, "run_times": {"this_property": ["r²SCAN DFPT Γ-point phonons, permittivity and Born charges with their ground state (8 atoms, 5×5×5 k-mesh, further k-points of its own for the field's response): 24 s on 16 vCPUs (AMD EPYC)."]}}